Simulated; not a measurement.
{"title": "Co-reactant's ligand exchange, on α-cristobalite SiO₂(101) with 4.9 single silanols per nm²: first SiMe₂(NMe₂)₂ binds at O–H and loses NMe₂ as HNMe₂; and in this step H₂ replaces the grafted group's NMe₂ with H, releasing HNMe₂", "sort": "co-reactant's ligand exchange", "process": "Steps of this sort occur in a co-reactant's half-cycle of atomic layer deposition. These molecules and this surface are one of many combinations that were calculated for comparison, and need not be a working process.", "equation": "O–SiMe₂(NMe₂)* + H₂ → O–SiHMe₂* + HNMe₂", "notation": "A star marks what is bound to the surface. The atoms before a grafted atom count the surface's hydrogens that its ligands have taken, and it may be bonded to more. Me is methyl and NMe₂ is dimethylamido.", "surface": "α-cristobalite SiO₂(101) with 4.9 single silanols per nm², carrying the product of O–H* + SiMe₂(NMe₂)₂ → O–SiMe₂(NMe₂)* + HNMe₂. Its Si atom is bonded to one O of the face's own", "molecules": ["SiMe₂(NMe₂)₂, bis(dimethylamino)dimethylsilane", "H₂, hydrogen", "HNMe₂, dimethylamine"], "series": [{"series": "on α-cristobalite SiO₂(101) with 4.9 single silanols per nm²: first a precursor of Si binds at O–H and loses NMe₂ as HNMe₂; and in this step H₂ replaces the grafted group's NMe₂ with H, releasing HNMe₂", "what_changes": "the rest of the precursor", "here": "SiMe₂(NMe₂)₂"}, {"series": "on α-cristobalite SiO₂(101) with 4.9 single silanols per nm²: first SiMe₂(NMe₂)₂ binds at O–H and loses NMe₂ as HNMe₂; and in this step HY replaces the grafted group's NMe₂ with Y, releasing HNMe₂", "what_changes": "the molecule HY", "here": "H₂"}], "method": {"slab": "The slab was cut from the bulk crystal, with two sheets of tetrahedra. Its lowest layers are held at the bulk's places, and their cut bonds are capped with H. Its top was annealed with the learned potential PET-MAD-S 1.6, and r²SCAN+rVV10 then chose among several forms. The cell has r²SCAN+rVV10's own lattice constants. For this record DFT relaxed all but the 40 held atoms of the slab's 129 (Si₃₃C₄H₂₇NO₆₄), in a periodic cell of 12.86 by 12.86 Å at 99° (1.63 nm²) that is 27.5 Å high.", "dft": "Plane-wave PAW DFT in our DFT code, with a cutoff of 540 eV (around which the plane waves fade out), the Γ point alone, Gaussian smearing of 0.01 eV and a dipole correction. Each gas is one molecule in a box, at the same cutoff. Structures were converged on r²SCAN+rVV10's own forces, to 0.03 eV/Å unless a doubt says otherwise, by our optimiser, in which a learned potential only chooses the next point. Each energy is then a single point with a search for lower electronic states, magnetic ones included. The values in HSE06-D3(BJ), rev-vdW-DF2, RPBE and ωB97M-V are such single points on r²SCAN+rVV10's structures, and not those methods' own minima or saddles. RPBE has no dispersion term, so can put a state that dispersion binds, as it does a large adsorbed molecule, far too high.", "search": "Paths were searched with the potential PET-MAD (PET-MAD-S 1.6, learned from r²SCAN without spin), with D3(BJ) added. From 1 choice of reacting atoms it relaxed 221 poses with the bonds half made, tried to climb from 6 of them to saddles, and drove the bonds from 20 other starts, and found 26 paths, repeats included. A second learned potential made 119 further searches for saddles and relaxed 200 poses of the adsorbed gas. The path that is given began as the second potential's proposal. 5 of the lowest paths were then tried in DFT. The record gives one that runs downhill from the gas if there is one, and otherwise the lowest, preferring those without side reactions. Each saddle has a negative curvature in DFT, and was followed down on both sides. A lower path, or another reaction altogether, may exist. Any barrier between the gas and the path's start wasn't searched for in DFT.", "clusters": "A value “on a cluster” is the slab's in ωB97M-V, plus the named method's less ωB97M-V's on C4H15NOSi, which is cut from each structure around the reacting atoms, with H on its 1 cut bonds. A gas is its own cluster. Those runs are our DFT code's, all-electron and scalar-relativistic, with the functionals in x2c-TZVPPall with added diffuse functions, and with no counterpoise correction. CCSD(T) is on restricted Hartree–Fock orbitals, with a frozen core and frozen natural orbitals, in x2c-TZVPPall, and MP2 adds the step to x2c-QZVPPall with diffuse functions, without extrapolating. Whatever the cluster leaves out, such as most of a molecule's binding by dispersion, stays the hybrid's. As a test of the cut, the change from r²SCAN+rVV10 to ωB97M-V in the reaction energy differs by 0.06 eV between cluster and slab, or 6% of that value.", "zero_point_terms": "They are harmonic, from the vibrations of 9 atoms at and around the reacting bonds, with all the others held. Each is for r²SCAN+rVV10's own states, and needn't suit a method whose value is between others. None is given for a value whose free molecule isn't wholly among those atoms.", "warnings": "The optimiser's points go through the program's interface for dynamics, which can warn of a trajectory's energy whenever the search jumps to an unrelated structure. A real change of electronic state at a given structure shows against its single point, and is then listed as a doubt."}, "known_errors": ["This sort of step missed our check against measurements. Against 4 measured apparent activation energies, of silanes with silica's OH and of water with Al–CH₃, with zero-point terms added, r²SCAN+rVV10 was off by 0.27 eV on average (31% of their mean size), and too low in 2. On the same structures the error was 0.26 eV (30%) in HSE06-D3(BJ), 0.28 eV (33%) in rev-vdW-DF2, 0.48 eV (56%) in RPBE. Of 5 differences over 0.3 eV between those cases, r²SCAN+rVV10 had the right sign in 3, and was off by 0.45 eV (55%) on average. One reference was measured in supercritical CO₂, and one is our slope through two measured rates. No barrier of a metal precursor, or on a nitride, was checked. As a rough test of energies, one molecule's ligand exchanges in r²SCAN+rVV10 released this share of a whole cycle's measured heat, which includes the film's condensation: 72% for Al₂O₃.", "In 97 random steps of this kind, searched with one potential, a second search with twice the tries found a path more than 0.1 eV lower, or one with no barrier, in 16, where barriers averaged 0.9 eV. Three slower ones hadn't ended, and neither search can find a mechanism that wasn't among its routes.", "On our structures, mostly of non-metals, VASP's single points repeated 133 of r²SCAN+rVV10's barriers to 0.008 eV on average (1% of their mean size), and 159 reaction energies to 0.012 eV (1%). A finer k-mesh moved such values by under 0.01 eV on average (under 1%), and by 0.17 eV at most.", "Energies are electronic ones, extrapolated to no smearing, with no zero-point, thermal or entropy terms and no spin–orbit coupling. They hold for this slab and coverage, and the slab's size wasn't varied for this case."], "reacting_bonds": {"site_and_mechanism": "at the grafted Si, with the molecule's hydrogen going straight to the NMe₂", "bonds_to_form": ["H131–N122", "Si112–H130"], "bonds_to_break": ["H130–H131"], "bonds_free_to_break_or_stay": ["Si112–N122"]}, "outcome": "One saddle was found on the path.", "values": [{"quantity": "barrier", "definition": "The energy of the saddle less that of the adsorbed complex. The path itself starts 0.30 eV above the latter, and no barrier between those two was calculated.", "eV": null}, {"quantity": "saddle's energy from the gas", "definition": "The energy of the saddle less that of the reactants apart. It's negative where the saddle lies below the gas's level.", "eV": null}, {"quantity": "reverse barrier", "definition": "The energy of the saddle less that of the path's end.", "eV": {"r²SCAN+rVV10": 1.26, "CCSD(T) on a cluster": 1.48, "HSE06-D3(BJ)": 1.35, "rev-vdW-DF2": 1.25, "RPBE": 1.61, "ωB97M-V": 1.42}, "agreement": "The slab's 4 methods with dispersion span 0.17 eV, or 13% of r²SCAN+rVV10's value.", "zero_point_term_to_add_eV": {"r²SCAN+rVV10": -0.17}}, {"quantity": "adsorption energy", "definition": "The energy of the adsorbed complex less that of the reactants apart. It's negative where the gas binds, before it reacts. Only places near the reacting sites were searched.", "eV": {"r²SCAN+rVV10": -0.07, "CCSD(T) on a cluster": -0.08, "HSE06-D3(BJ)": -0.09, "rev-vdW-DF2": -0.07, "RPBE": 0.03, "ωB97M-V": -0.08}, "agreement": "The slab's 4 methods with dispersion agree on the sign, and span 0.02 eV.", "zero_point_term_to_add_eV": {"r²SCAN+rVV10": 0.07}}, {"quantity": "reaction energy", "definition": "The energy of the products apart less that of the reactants apart. It's negative where the step releases energy. The surface after was relaxed from this path's end, and may not be in its lowest form.", "eV": {"r²SCAN+rVV10": 1.0, "CCSD(T) on a cluster": 0.93, "HSE06-D3(BJ)": 0.87, "rev-vdW-DF2": 0.98, "RPBE": 0.31, "ωB97M-V": 0.91}, "agreement": "The slab's 4 methods with dispersion agree on the sign, and span 0.13 eV, or 13% of r²SCAN+rVV10's value. RPBE, without dispersion, has the same sign as r²SCAN+rVV10."}, {"quantity": "reaction energy before anything leaves", "definition": "The energy of the path's end less that of the reactants apart.", "eV": {"r²SCAN+rVV10": 0.77, "CCSD(T) on a cluster": 0.68, "HSE06-D3(BJ)": 0.61, "rev-vdW-DF2": 0.77, "RPBE": 0.52, "ωB97M-V": 0.65}, "agreement": "The slab's 4 methods with dispersion agree on the sign, and span 0.16 eV, or 21% of r²SCAN+rVV10's value. RPBE, without dispersion, has the same sign as r²SCAN+rVV10.", "zero_point_term_to_add_eV": {"r²SCAN+rVV10": 0.27}}, {"quantity": "desorption energy of what leaves", "definition": "The energy of the products apart less that of the path's end. It includes the surface's relaxation afterwards, and no barrier to it was searched for.", "eV": {"r²SCAN+rVV10": 0.23, "CCSD(T) on a cluster": 0.26, "HSE06-D3(BJ)": 0.26, "rev-vdW-DF2": 0.21, "RPBE": -0.21, "ωB97M-V": 0.26}, "agreement": "The slab's 4 methods with dispersion agree on the sign, and span 0.05 eV, or 22% of r²SCAN+rVV10's value. RPBE, without dispersion, has the opposite sign to r²SCAN+rVV10."}], "rate_constants": {"about": "log₁₀ of rates in s⁻¹ over one saddle at one site, by harmonic transition-state theory. Each takes its method's energies, and r²SCAN+rVV10's quantum vibrations of the atoms that the zero-point terms cover, with those under 50 cm⁻¹ raised to that. The spread is that of the methods with dispersion. It isn't the whole error, since tunnelling, other paths, anharmonic motion and the other atoms' entropy are left out. None is given where a barrier is too low for the theory, or from a molecule that the method binds by under 3kT. They haven't been checked against measurements, and aren't rates of growth or etching.", "tables": [{"of": "Backwards from the path's end over the saddle. The molecule can desorb instead, so this doesn't rank gases by how readily they react.", "rates": [{"celsius": 100, "log10_per_second": {"r²SCAN+rVV10": -2.1, "CCSD(T) on a cluster": -5.1, "HSE06-D3(BJ)": -3.3, "rev-vdW-DF2": -1.9, "RPBE": null, "ωB97M-V": -4.3}, "spread_in_decades": 3.2}, {"celsius": 200, "log10_per_second": {"r²SCAN+rVV10": 1.1, "CCSD(T) on a cluster": -1.3, "HSE06-D3(BJ)": 0.1, "rev-vdW-DF2": 1.2, "RPBE": null, "ωB97M-V": -0.6}, "spread_in_decades": 2.5}, {"celsius": 300, "log10_per_second": {"r²SCAN+rVV10": 3.1, "CCSD(T) on a cluster": 1.2, "HSE06-D3(BJ)": 2.3, "rev-vdW-DF2": 3.2, "RPBE": null, "ωB97M-V": 1.7}, "spread_in_decades": 2.0}, {"celsius": 400, "log10_per_second": {"r²SCAN+rVV10": 4.6, "CCSD(T) on a cluster": 2.9, "HSE06-D3(BJ)": 3.9, "rev-vdW-DF2": 4.7, "RPBE": null, "ωB97M-V": 3.4}, "spread_in_decades": 1.8}]}]}, "notes": ["Where two minima follow each other on the path, the saddle between them wasn't located. They can differ in conformation or in bonding.", "A separate search over sites and conformers found no product of this equation alone that lies more than 0.05 eV below this path's."], "states": {"about": "All of these are r²SCAN+rVV10's, unless a key names another method. An atom's number is its place in the cell, and a bonded neighbour is any atom within about 1.3 times the sum of the covalent radii, which at a saddle can be a mere contact. Energies count from the surface before the step, with any arriving gas far away. An imaginary wavenumber is from DFT's curvature along a direction that the optimiser's model gave, so its size is a lower limit. Stiff vibrations are the harmonic ones above 1300 cm⁻¹, of the atoms around the reacting bonds alone. A slab's gap and edges are those of the whole thin slab at its k-points, surface states and underside included, so they aren't the material's own. Where a molecule has no bound empty level, its LUMO is a state of its box. The dipole is the whole cell's, and is positive where its positive end is on top.", "in_order": [{"state": "the surface before the step", "is": "a minimum", "lengths_Å": {"Si112–N122": 1.76}, "bonded_neighbours_Å": {"Si112": "O105 1.64, N122 1.76, C113 1.85, C117 1.85", "N122": "C121 1.47, C123 1.47, Si112 1.76"}, "bader_charges_e": {"Si112": 3.11, "N122": -1.48}, "gap_eV": {"r²SCAN+rVV10": 5.12, "HSE06-D3(BJ)": 5.95}, "band_edges_from_the_vacuum_eV": {"r²SCAN+rVV10": {"highest_filled": -6.12, "lowest_empty": -1.0}, "HSE06-D3(BJ)": {"highest_filled": -6.81, "lowest_empty": -0.86}}, "dipole_e_Å": 0.48}, {"state": "the arriving gas", "is": "a molecule of H₂", "lengths_Å": {"H130–H131": 0.74}, "stiff_vibrations_per_cm": [4432], "bonded_neighbours_Å": {"H130": "H131 0.74", "H131": "H130 0.74"}, "bader_charges_e": {"H130": 0.0, "H131": 0.0}, "homo_lumo_gap_eV": {"r²SCAN+rVV10": 10.91, "HSE06-D3(BJ)": 11.49}}, {"state": "the adsorbed complex", "is": "a minimum off the path, the lowest that was found with the gas whole, which may lie at another site", "energy_eV": -0.07, "lengths_Å": {"H130–H131": 0.74, "H130–O100": 2.71, "H131–H103": 2.69}, "stiff_vibrations_per_cm": [4391], "bonded_neighbours_Å": {"O100": "H104 0.97, Si76 1.63", "H103": "O99 0.97", "H130": "H131 0.74", "H131": "H130 0.74"}, "bader_charges_e": {"O100": -1.46, "H103": 0.62, "H130": 0.02, "H131": -0.01, "sum over the atoms from the gas": 0.0}, "gap_eV": {"r²SCAN+rVV10": 5.17, "HSE06-D3(BJ)": 6.01}, "dipole_e_Å": 0.46}, {"state": "the path's start", "is": "a minimum", "energy_eV": 0.23, "lengths_Å": {"H131–N122": 2.52, "Si112–H130": 4.06, "H130–H131": 0.75, "Si112–N122": 1.71}}, {"state": "the saddle", "is": "a saddle", "energy_eV": 2.03, "lengths_Å": {"H131–N122": 1.23, "Si112–H130": 1.89, "H130–H131": 1.11, "Si112–N122": 1.88}, "angles_deg": {"H130–H131–N122": 138, "Si112–N122–H131": 73, "H131–H130–Si112": 75, "N122–Si112–H130": 71}, "imaginary_wavenumber_per_cm": 1226, "stiff_vibrations_per_cm": [1530, 1572, 1845], "bonded_neighbours_Å": {"Si112": "O105 1.73, C117 1.86, C113 1.86, N122 1.88, H130 1.89", "N122": "H131 1.23, C123 1.46, C121 1.46, Si112 1.88", "H130": "Si112 1.89", "H131": "N122 1.23"}, "bader_charges_e": {"Si112": 3.02, "N122": -1.39, "H130": -0.54, "H131": 0.38}, "gap_eV": {"r²SCAN+rVV10": 3.99, "HSE06-D3(BJ)": 4.72}, "dipole_e_Å": 0.0}, {"state": "intermediate 1", "is": "a minimum", "energy_eV": 1.36, "lengths_Å": {"H131–N122": 1.02, "Si112–H130": 1.55, "H130–H131": 2.03, "Si112–N122": 2.06}}, {"state": "the path's end", "is": "a minimum", "energy_eV": 0.77, "lengths_Å": {"H131–N122": 1.01, "Si112–H130": 1.48, "H130–H131": 3.38, "Si112–N122": 4.39}, "stiff_vibrations_per_cm": [1477, 2222, 3509], "bonded_neighbours_Å": {"Si112": "H130 1.48, O105 1.67, C117 1.85, C113 1.85", "N122": "H131 1.01, C121 1.45, C123 1.45", "H130": "Si112 1.48", "H131": "N122 1.01"}, "bader_charges_e": {"Si112": 3.02, "N122": -1.03, "H130": -0.71, "H131": 0.34}, "gap_eV": {"r²SCAN+rVV10": 3.73, "HSE06-D3(BJ)": 4.68}, "dipole_e_Å": 0.06}, {"state": "the surface after the step", "is": "a minimum", "lengths_Å": {"Si112–H130": 1.49}, "stiff_vibrations_per_cm": [2189], "bonded_neighbours_Å": {"Si112": "H130 1.49, O105 1.66, C113 1.85, C117 1.85", "H130": "Si112 1.49"}, "bader_charges_e": {"Si112": 3.02, "H130": -0.72}, "gap_eV": {"r²SCAN+rVV10": 6.16, "HSE06-D3(BJ)": 7.03}, "band_edges_from_the_vacuum_eV": {"r²SCAN+rVV10": {"highest_filled": -7.56, "lowest_empty": -1.39}, "HSE06-D3(BJ)": {"highest_filled": -8.23, "lowest_empty": -1.2}}, "dipole_e_Å": 0.08}, {"state": "the leaving gas", "is": "a molecule of C₂H₇N", "lengths_Å": {"H131–N122": 1.01}, "stiff_vibrations_per_cm": [1477, 3516], "bonded_neighbours_Å": {"N122": "H131 1.01, C123 1.45, C121 1.45", "H131": "N122 1.01"}, "bader_charges_e": {"N122": -1.03, "H131": 0.34}, "homo_lumo_gap_eV": {"r²SCAN+rVV10": 5.15, "HSE06-D3(BJ)": 5.61}}]}, "structures": {"about": "Positions in Å of the reacting groups and the atoms that hold them, with the vacuum along +z. The slab is periodic in its plane, so two bonded atoms may be printed a cell apart. The minima and saddles are r²SCAN+rVV10's.", "the path's start": "O105 4.81 11.62 14.19; Si112 5.45 11.96 15.70; C113 7.24 11.49 15.72; C117 4.42 10.93 16.84; C121 6.35 14.61 15.93; N122 5.28 13.63 16.04; C123 3.97 14.26 16.02; H124 7.32 14.12 15.89; H125 6.34 15.29 16.79; H126 6.24 15.23 15.02; H127 3.18 13.50 16.10; H128 3.81 14.83 15.09; H129 3.85 14.95 16.86; H130 5.40 13.90 19.27; H131 5.40 13.68 18.56", "the saddle": "O105 4.73 11.74 14.27; Si112 5.36 11.75 15.87; C113 7.20 11.78 15.58; C117 4.47 10.24 16.49; C121 4.96 14.60 15.48; N122 4.66 13.44 16.32; C123 3.27 13.40 16.76; H124 6.01 14.59 15.19; H125 4.75 15.52 16.02; H126 4.35 14.59 14.57; H127 3.17 12.71 17.60; H128 2.60 13.08 15.96; H129 2.95 14.40 17.09; H130 5.79 12.14 17.68; H131 5.35 13.08 17.27", "the path's end": "O105 4.76 11.66 14.21; Si112 5.38 11.60 15.76; C113 7.20 11.25 15.69; C117 4.43 10.30 16.67; C121 4.58 15.67 15.43; N122 4.06 15.66 16.79; C123 2.78 16.35 16.88; H124 5.59 15.25 15.41; H125 4.62 16.67 14.98; H126 3.94 15.05 14.80; H127 2.46 16.40 17.92; H128 2.04 15.79 16.32; H129 2.80 17.37 16.47; H130 5.15 12.93 16.37; H131 4.73 16.12 17.40"}, "run_times": ["search for the lowest product with the learned potential PET-MAD and D3(BJ), 2 runs (131 to 139 atoms): 501 to 748 s each on 16 vCPUs (AMD EPYC, Intel Xeon).", "first guesses at the step's saddles with the learned potential PET-MAD and D3(BJ), 2 runs (131 to 139 atoms): 287 to 473 s each on 16 vCPUs (AMD EPYC, Intel Xeon).", "relaxations with a learned potential, and not DFT, 3 runs (121 to 131 atoms): 20 to 60 s each on one shared H100.", "checks of the proposed structures with the learned potential PET-MAD and D3(BJ), 3 runs (131 to 139 atoms): 55 to 215 s each on 8 vCPUs (AMD EPYC, Intel Xeon).", "r²SCAN+rVV10 relaxation in our DFT code, with the learned potential PET-MAD choosing the steps, 16 runs (112 to 131 atoms): 32 to 134 s each on 16 vCPUs (AMD EPYC, AMD EPYC 9755, Intel Xeon).", "r²SCAN+rVV10 single point in our DFT code, with a search for lower electronic states, 20 runs (112 to 131 atoms): 42 to 254 s each on 16 vCPUs (AMD EPYC, Intel Xeon).", "r²SCAN+rVV10 relaxation of a molecule in our DFT code, with the learned potential PET-MAD choosing the steps, 4 runs (2 to 27 atoms): 12 to 38 s each on 8 vCPUs (AMD EPYC, AMD EPYC 9755).", "r²SCAN+rVV10 single point of a molecule in our DFT code, with a search for lower electronic states, 4 runs (2 to 27 atoms): 14 to 40 s each on 8 vCPUs (AMD EPYC, AMD EPYC 9755).", "search for the step's paths with the learned potential PET-MAD and D3(BJ) (131 atoms): 1,885 s on 16 vCPUs (Intel Xeon).", "searches for saddles and their ends with a learned potential, and not DFT, 3 runs (131 atoms): 9 to 104 s each on one shared H100.", "turning groups about their bonds, with no energies: 2 s on 4 vCPUs (Intel Xeon).", "r²SCAN+rVV10 search for saddles and their ends in our DFT code, with the learned potential PET-MAD choosing the steps, 2 runs (131 atoms): 314 to 3,712 s each on 16 vCPUs (AMD EPYC, Intel Xeon).", "rev-vdW-DF2 single point of a molecule in our DFT code, with a search for lower electronic states, 2 runs (2 to 10 atoms): 13 to 33 s each on 8 vCPUs (AMD EPYC, Intel Xeon).", "RPBE single point of a molecule in our DFT code, with a search for lower electronic states, 2 runs (2 to 10 atoms): 9 to 15 s each on 8 vCPUs (AMD EPYC).", "HSE06-D3(BJ) single point of a molecule in our DFT code, with a search for lower electronic states, 2 runs (2 to 10 atoms): 14 to 33 s each on 8 vCPUs (AMD EPYC).", "ωB97M-V single point of a molecule in our DFT code, with a search for lower electronic states, 2 runs (2 to 10 atoms): 34 to 94 s each on 8 vCPUs (AMD EPYC).", "rev-vdW-DF2 single point in our DFT code, with a search for lower electronic states (129 atoms): 66 s on 16 vCPUs (AMD EPYC).", "RPBE single point in our DFT code, with a search for lower electronic states (129 atoms): 40 s on 16 vCPUs (AMD EPYC).", "HSE06-D3(BJ) single point in our DFT code, with a search for lower electronic states (129 atoms): 14 s on one H200.", "ωB97M-V single point in our DFT code, with a search for lower electronic states (129 atoms): 25 s on one H200.", "rev-vdW-DF2 single points on 4 structures in our DFT code, with a search for lower electronic states (131 atoms): 913 s on 16 vCPUs (Intel Xeon).", "RPBE single points on 4 structures in our DFT code, with a search for lower electronic states (131 atoms): 175 s on 16 vCPUs (Intel Xeon 6975P-C).", "HSE06-D3(BJ) single points on 4 structures in our DFT code, with a search for lower electronic states (131 atoms): 1,438 s on 16 vCPUs (Intel Xeon 6975P-C).", "ωB97M-V single points on 4 structures in our DFT code, with a search for lower electronic states (131 atoms): 6,838 s on 16 vCPUs (Intel Xeon Platinum 8124M).", "r²SCAN+rVV10 force constants by finite differences in our DFT code, 5 runs (121 to 131 atoms): 540 to 1,692 s each on 16 vCPUs (AMD EPYC, AMD EPYC 9755, Intel Xeon).", "r²SCAN+rVV10 force constants by finite differences in our DFT code, 2 runs (2 to 10 atoms): 28 to 130 s each on 8 vCPUs (AMD EPYC).", "single points of a molecule or a capped cluster in HSE06-D3(BJ), ωB97M-V, r²SCAN+rVV10, in a triple-zeta basis, in our DFT code, 7 runs (2 to 22 atoms): 5 to 29 s each on 8 vCPUs (AMD EPYC, Intel Xeon).", "CCSD(T) of a molecule or a capped cluster in a triple-zeta basis, with MP2 in a quadruple-zeta one, in our DFT code, 4 runs (20 to 22 atoms): 48 to 157 s each on 16 vCPUs (AMD EPYC, Intel Xeon).", "CCSD(T) of a molecule or a capped cluster in a triple-zeta basis, with MP2 in a quadruple-zeta one, in our DFT code, 3 runs (2 to 12 atoms): 6 to 43 s each on 8 vCPUs (AMD EPYC, Intel Xeon)."]}